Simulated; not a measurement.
{"formula": "La6RuIr2Pd", "space_group": "R3", "property": "Bader charges", "method": {"name": "r²SCAN, with Bader's analysis of the density", "program": "our DFT code", "known_error": "In our tests on over 100 crystals, our DFT code's and VASP's mean charges of an element differed by 0.01 e in the median, and by about 0.3 e at most, in perchlorates, where our DFT code's match a calculation with all the electrons."}, "notes": ["Sites are numbered by element in the order of the structure's list, and are given only where an element's atoms differ by 0.05 e or more.", "A Bader charge is not an oxidation state: in a salt it's usually smaller, and in an alloy it also counts how the atoms share the space.", "Our own script averages the atoms' charges, and gives any maximum of the density on a bond between two like atoms of a non-metal or metalloid to those atoms.", "Electrons between the atoms, as in an electride, count as an atom's unless the density has a maximum there.", "The values leave out spin–orbit coupling."], "structure": {"cell": {"a": 7.235, "c": 19.87}, "sites": [["La", "9b", -0.0014, 0.6537, 0], ["La", "9b", 0.0009, 0.3435, 0.1713], ["Ru", "3a", 0, 0, 0.5886], ["Ir", "3a", 0, 0, 0.2476], ["Ir", "3a", 0, 0, 0.752], ["Pd", "3a", 0, 0, 0.0884]], "relaxed_in": "r²SCAN", "starting_structure": "a calculated one from the Alexandria database"}, "values": {"mean_charges_e": {"La": 1.18, "Ru": -1.74, "Ir": -1.94, "Pd": -1.46}, "charges_of_unlike_sites_e": {"Ir1": -1.92, "Ir2": -1.97}, "mean_basin_volumes_Å3": {"La": 28.0, "Ru": 31.6, "Ir": 34.2, "Pd": 32.3}}, "ground_state": {"method": "r²SCAN", "program": "our DFT code", "energy_above_hull_meV_per_atom": 39, "magnetic_order": "none"}, "run_times": {"this_property": ["Our DFT code, r²SCAN single point with Bader charges (10 atoms, 7×7×7 k-mesh): 21 s on 16 vCPUs (AMD EPYC)."]}}